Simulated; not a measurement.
{"formula": "PdGeO4", "space_group": "C2/m", "property": "point defect", "of": {"defect": "Sm on Pd's site"}, "method": {"name": "HSE06 supercell at one k-point, with the atoms held where r²SCAN+rVV10 left them after a search in PBEsol, and corrected for its size, with the 4f electrons of Sm held in the core, as many as Sm³⁺ has", "program": "VASP 6.6.1, with our DFT code for the band gap and the permittivities, and pydefect 0.10.1 for the correction", "known_error": "This sort of defect wasn't checked systematically, but donors' levels deeper than 0.1 eV were 0.3 eV from measured ones on average, and anion vacancies' 0.5 eV; any level at which the 4f shell of Sm gains or loses an electron is missing, and so is any charge that needs one."}, "notes": ["Charges from +3 to −1 were calculated, in a supercell of 72 atoms whose images lie 9.9 Å apart. There, at one mean-value k-point, away from Γ, VASP relaxed 18 defect structures with PBEsol, and then, with r²SCAN+rVV10, the best at each charge that the defect held. A relaxation stops, often at its first step in the second functional, once it is predicted to gain under 4 meV more in the first or 8 meV in the second, and that gain is counted. One that runs out of steps may have up to 50 meV left. The size correction (after Kumagai and Oba) uses a static permittivity of 3.7 to 14.9 by axis.", "The 4f electrons of Sm are held in the core, so any band edge, level or trapping that they would bring is left out.", "Each charge's spin was chosen at a k-point that splits degenerate levels, and in PBEsol unless another came close there, so a higher one may be the true one. Only the nearest neighbours are listed, so longer bonds may be left out.", "In such a compound of Pd, HSE06's gap may be too wide as well as too narrow, and the levels' depths err with it.", "The remaining notes are on the crystal's structure and ground state.", "In our tests on compounds of Rh, Ir, Pd, Pt or Au with oxygen or a halogen, the gap in r²SCAN+rVV10 was typically 30 to 50% narrower than HSE06's, which may itself be too wide."], "caution": "Some of these results are doubtful; see the notes after them.", "structure": {"cell": {"a": 8.943, "b": 2.937, "c": 5.132, "beta": 101}, "sites": [["Pd", "2a", 0, 0, 0], ["Ge", "2d", 0, 0.5, 0.5], ["O", "4i", 0.1097, 0, 0.3792], ["O", "4i", 0.3891, 0, 0.1441]], "relaxed_in": "r²SCAN+rVV10", "starting_structure": "a calculated one from the Alexandria database"}, "values": {"host_band_gap_eV": 3.11, "stable_charges": null, "transition_levels": [{"charges": "0/-1", "above_valence_band_eV": 1.12, "below_conduction_band_eV": 1.99}]}, "ground_state": {"method": "r²SCAN+rVV10", "program": "our DFT code", "energy_above_hull_meV_per_atom": 95, "magnetic_order": "none"}, "notes_on_the_results": {"notes": ["VASP then ran HSE06 on five of the defect's structures and on the perfect cell, with the atoms held. Those are the states that were stable in r²SCAN or might become so, and the hybrid hasn't tested any other charge. The valence-band top is the perfect cell's highest level, moved by r²SCAN's step from its k-point to the true top, and the gap of 3.1 eV is HSE06's by our DFT code.", "A charge of +2 isn't counted, since in r²SCAN the last carrier at +2 lies on the host, and is repelled by the defect.", "As the Fermi level rises through the gap, the defect's charge seems to go from +2 to 0, then −1. (+2/0) isn't settled, and came out 0.45 eV above the valence-band top and 2.67 eV below the conduction-band bottom. It takes more than one electron at once, but there the charge +1 lies 0.07 eV higher, so near that a negative U isn't shown. (0/−1) lies 1.12 eV above the valence-band top and 1.99 eV below the conduction-band bottom.", "Counting from the valence-band top, the study from r²SCAN+rVV10's energies, in the same gap, has (+2/+1) at 0.62 eV; (+1/0) at 0.96 eV; (0/−1) at 1.53 eV. Not all of that study's levels are settled.", "At a charge of −1, it has 7 O at 2.17 to 2.49 Å, where Pd had 6 O at 2.00 Å, and lies 0.9 Å off the site. At a charge of 0, with one unpaired electron and 70% of the atoms' spin on one O and one Pd, it has 7 O at 2.16 to 2.58 Å, where Pd had 6 O at 2.00 Å, and lies 1.0 Å off the site. At a charge of +2, with three unpaired electrons and 68% of the atoms' spin on four O, it has 7 O at 2.17 to 2.60 Å, where Pd had 6 O at 2.00 Å, and lies 1.2 Å off the site.", "At a charge of +1, HSE06 leaves a force of 1.2 eV/Å, net of any in the perfect cell, on an atom of a localised state that misses being stable by 0.07 eV, so that state might gain up to some tenths of an eV by relaxing."]}, "run_times": {"this_property": ["Our DFT code, r²SCAN single point, 2 runs (6 atoms): 5 s (128 k-points) and 9 s (648 k-points) on 4 vCPUs (AMD EPYC).", "Our DFT code, r²SCAN single point with band energies, 3 runs (6 atoms, 128 k-points): from 6 s (bands at 45 k-points) to 8 s (bands at 235 k-points) on 4 vCPUs (AMD EPYC), summing to 20 s.", "Our DFT code, HSE06 single point with band energies (6 atoms, 128 k-points, bands at 4 k-points): 43 s on 16 vCPUs (AMD EPYC).", "Our DFT code, r²SCAN single point with band energies (6 atoms, 288 k-points, bands at 4 k-points): 7 s on 4 vCPUs (AMD EPYC).", "Our DFT code, r²SCAN DFPT Γ-point phonons, permittivity and Born charges with their ground state (6 atoms, 240 k-points, further k-points of its own for the field's response): 17 s on 16 vCPUs (AMD EPYC).", "pydefect, finite-size charge corrections, 31 runs: 2 to 4 s each on 4 vCPUs, summing to 72 s.", "Its runs, timed or not, include those on the perfect crystal, and the semilocal search for the defect's structures."]}}